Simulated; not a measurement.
{"formula": "Ba3RuO6", "space_group": "P2_1/c", "property": "refractive index and optical absorption", "method": {"name": "r²SCAN by independent particles, moved to HSE06's gap, without excitons, local fields, phonons or spin–orbit coupling", "program": "dft", "known_error": "We have no test on magnets, and in our tests on 54 other crystals with direct gaps over 1.2 eV, it missed the refractive index measured below the gap by 3% on average."}, "notes": ["The onsets share the error of HSE06's gap. In our one test on a magnet of a 4d or 5d metal HSE06's gap was about 2 eV wider than the measured one, and in 44 magnetic insulators of 3d metals it missed by 0.7 eV on average.", "The remaining notes are on the crystal's structure and ground state.", "r²SCAN can choose the wrong magnetic order, or give one to a crystal that really has none."], "caution": "Some of these results are doubtful; see the notes after them.", "values": {"refractive_index_at_long_wavelengths": 2.81, "electronic_permittivity": 7.89, "refractive_index_at_589_nm": 2.56, "refractive_index_at_589_nm_by_polarisation": {"at 6° from c": 1.75, "along b": 2.3, "nearly perpendicular to the bc plane": 3.36}, "birefringence_at_long_wavelengths": 0.699, "birefringence_at_589_nm": 1.607, "abbe_number": null, "onset_of_direct_absorption_at_1_per_μm_eV": 1.36, "onset_above_band_gap_eV": 0.0, "onset_of_direct_absorption_at_10_per_μm_eV": 1.38, "direct_absorption_at_589_nm_per_μm": 4.9, "efficiency_of_an_ideal_solar_cell_0.5_μm_thick_by_direct_absorption_percent": 29.1}, "structure": {"cell": {"a": 6.272, "b": 6.115, "c": 10.46, "beta": 123.67}, "sites": [["Ba", "2a", 0, 0, 0], ["Ba", "4e", 0.2732, 0.0251, 0.7568], ["Ru", "2d", 0.5, 0, 0.5], ["O", "4e", 0.2069, 0.0136, 0.294], ["O", "4e", 0.324, 0.7034, 0.0553], ["O", "4e", 0.3666, 0.2403, 0.553]], "relaxed_in": "r²SCAN", "starting_structure": "a calculated one from the Alexandria database"}, "ground_state": {"method": "r²SCAN", "program": "dft", "energy_above_hull_meV_per_atom": 57, "magnetic_order": "antiferromagnetic"}, "notes_on_the_results": {"notes": ["Every transition is moved up by 1.18 eV, which makes the least direct gap 1.36 eV, as in HSE06. That is also its band gap.", "The transition across r²SCAN's least direct gap is forbidden or nearly so: its Kane energy 2|p|²/m is under 0.01 eV. No transition at that point up to 3.0 eV higher has a mean Kane energy of 1 eV. But absorption is strong just above that gap, so the transition across the least direct gap doesn't describe the edge.", "The polarisations' onsets lie close together: their spread, from where one reaches 1 per μm to where all do, is 0.04 eV.", "Up to 8 eV, the mean ε₂, smoothed, has 5 peaks, of which the lowest in energy and the most prominent are 20 at 1.5 eV, 2.6 at 2.2 eV, 3.3 at 2.8 eV and 5.6 at 3.9 eV.", "Light of 589 nm lies above the direct gap, so the index there is the real part of a complex one, which we haven't tested and which can change fast with the wavelength. The mean index rises by 0.7067 from 656 to 486 nm, for an Abbe number of 2.2, which doesn't count, since the crystal absorbs at or near those wavelengths.", "Sunlight (AM1.5G) offers 34.4 mA/cm² above the band gap of 1.36 eV, of which a film 500 nm thick on a mirror, with no reflection at its front, absorbs 29.9. With only the radiative loss of a perfect absorber with that gap, a film's efficiency would be 29.1%. That is as uncertain as the absorption near the edge.", "The shift exceeds the gap that it corrects, so the strength of the absorption near the edge is uncertain. Where that absorption is strong, the index is uncertain too, even at long wavelengths. In a magnet one shift for all transitions is crude, and those within an ion's own shell, which colour many such crystals, are missing.", "HSE06 can hold up moments and open a false gap in a compound of a 4d or 5d metal that is really a metal, as many ruthenates and molybdates are.", "The remaining notes are on the crystal's structure and ground state.", "Without a U, the gap in r²SCAN of a compound with moments on an open d shell can be several times too narrow.", "The ground state leaves out spin–orbit coupling, which is strong on Ru, and can change or remove the moments, and with them the order and any gap."]}, "run_times": {"this_property": ["HSE06 single point with band energies (40 atoms, 12 k-points, bands at 5 k-points, spin-polarised): 98 s on 32 vCPUs (AMD EPYC).", "r²SCAN single point with independent-particle optics, 2 runs (40 atoms, 140 k-points, spin-polarised): 3.6 min (1 k-point for the optics, 127 empty bands) and 1.9 h (215 empty bands) on 16 vCPUs (AMD EPYC).", "Together these used 32 vCPU-hours."]}}